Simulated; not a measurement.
{"formula": "CoMn5O12", "space_group": "C2/m", "property": "effective masses", "method": {"name": "r²SCAN+U+rVV10 without spin–orbit coupling or phonons, as the bare bands' conductivity masses, averaged over each edge's carriers at 300 K", "program": "The DFT code and BoltzTraP2 26.3.1"}, "notes": ["The layers lie in the ab plane.", "A carrier's mass is the harmonic mean over directions.", "The distance to the next band is the least at one k-point, among the states within 0.1 eV of the edge.", "A density-of-states mass is that of one band with both spins which would hold as many carriers.", "The moments are held in their order, which a real crystal may have lost at 300 K. Another order, even of nearly the same energy, can halve or double a heavy mass.", "The calculated cell is nearly 3 copies of a smaller one. That folds the bands, so the next band can be the same one, brought from another wavevector.", "These masses can depend strongly on the U, and with the same U two codes differed by a quarter in one of our tests. Real carriers in such a crystal may hop as small polarons, which are left out.", "The remaining notes are on the crystal's structure and ground state.", "In our tests on oxides, the gap in r²SCAN with a U missed measured ones by 0.5 eV on average, and was about as often too wide as too narrow.", "r²SCAN+U+rVV10 can choose the wrong magnetic order, or give one to a crystal that really has none."], "caution": "Some of these results are doubtful; see the notes after them.", "values": {"electron_mass_mₑ": 2.6, "electron_masses_by_direction_mₑ": {"at 16° from a": 1.9, "along b": 2.3, "at 16° from the normal to the ab plane": 4.6}, "electron_mass_within_layers_mₑ": 2.2, "electron_density_of_states_mass_mₑ": 3.3, "effective_density_of_conduction_states_at_300_K_per_cm3": 1.5e+20, "distance_to_the_next_conduction_band_of_its_spin_eV": 0.01, "distance_to_the_conduction_bottom_of_the_other_spin_eV": 0.08, "hole_mass_mₑ": 5.1, "hole_masses_by_direction_mₑ": {"along a": 3.7, "along b": 3.8, "normal to the ab plane": 19}, "hole_mass_within_layers_mₑ": 3.7, "hole_density_of_states_mass_mₑ": 12, "effective_density_of_valence_states_at_300_K_per_cm3": 1.1e+21, "distance_to_the_next_valence_band_of_its_spin_eV": 0.0, "distance_to_the_valence_top_of_the_other_spin_eV": 0.14}, "structure": {"cell": {"a": 4.944, "b": 8.564, "c": 8.955, "beta": 79.4}, "sites": [["Co", "2a", 0, 0, 0], ["Mn", "2d", 0, 0.5, 0.5], ["Mn", "4g", 0, 0.3333, 0], ["Mn", "4h", 0, 0.1667, 0.5], ["O", "4i", 0.2028, 0, 0.3922], ["O", "4i", 0.3663, 0, 0.8933], ["O", "8j", 0.1298, 0.1654, 0.1067], ["O", "8j", 0.2025, 0.3332, 0.3921]], "relaxed_in": "r²SCAN+U+rVV10 (U = 2.3 eV on Co and 1.7 eV on Mn)", "starting_structure": "a calculated one from the Alexandria database"}, "ground_state": {"method": "r²SCAN+U+rVV10", "program": "dft", "energy_above_hull_meV_per_atom": 97, "magnetic_order": "ferromagnetic"}, "notes_on_the_results": {"on_the_method": {"known_error": "We have no test on magnets or on bands as narrow as its holes', whose masses depend strongly on the functional and the U, and whose real carriers often hop as small polarons."}}, "run_times": {"this_property": ["r²SCAN+U+rVV10 single point with band energies, 6 runs (18 atoms, 256 k-points, spin-polarised): from 29 s (bands at 93 k-points) to 50 s (bands at 320 k-points) on 16 vCPUs (AMD EPYC), summing to 3.9 min.", "BoltzTraP2, band interpolation and Boltzmann transport (18 atoms, 9 bands, 613 irreducible k-points): 14 s on 4 vCPUs (AMD EPYC).", "Together these used 63 vCPU-minutes."]}}